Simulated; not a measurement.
{"film": "amorphous In–Ga oxide (In:Ga = 1:2)", "defect": "one H in an oxygen vacancy", "method": "Plane-wave PAW DFT in VASP 6.6.1, with the potentials In_d, Ga_d_GW, Zn, O and H, at 450 eV, in a periodic amorphous cell of about 72 metal atoms, made self-consistent at the one k-point (¼, ¼, ¼). Each run begins with a rough one in PBEsol, which in a charged cell gives a BRMIX warning, as it starts from neutral atoms. Every run is a single point at a structure that r²SCAN relaxed in our DFT code, in a cell that a learned potential had quenched. A defect's structure is a minimum from a search about one site. It needn't be the lowest there, nor its charge the stable one. The cell has one defect for about 100 O, and a uniform background cancels any charge. Its O are matched to the perfect film's by the least movement, which also names any vacant site, and a distance from the defect is from the nearest of that site and its H. r²SCAN and LAK are meta-GGAs, and HSE06 is a screened hybrid. A shift is a core electron's binding energy, as XPS sees it, less its element's mean in the perfect cell. An initial-state shift has no hole, and is that of the depth of r²SCAN's 1s level, for the metals too. A shift with the hole comes from the cost in total energy of taking an electron from one atom's O 1s, In 3d, Ga 2p or Zn 2p shell and out of the cell, while the valence electrons relax, without spin, and the atoms and the other core electrons are held. That cost less the 1s level's depth is set against its mean over eight O, or two atoms of that metal, drawn at random from the perfect cell, and the difference is added to the initial-state shift. A defect's cell is aligned with the perfect one on the levels of the half of the atoms that lie furthest from the defect. The atoms described are any hydroxyl's O, the nearest metal to any H on metal and, where electrons are trapped, the nearby metal or pair of metals whose spheres gain most s electrons in r²SCAN. Beside an H, those must also match the metals that hold the electrons in our DFT code. If that leaves no O or no metal, the most changed one is added, which is that within 4 Å whose 1s level the defect moves most, up or down. In, Ga and Zn count as bonded to O within 2.65, 2.35 and 2.5 Å, and to H within 2.45, 2.2 and 2.25, and H to O within 1.3.", "film's_making": "The film is modelled by 8 cubic, periodic and stoichiometric cells of 180 atoms, with no surface and no hydrogen of their own. A learned potential cooled each from a melt, at 10 K/ps from 1,900 to 700 K, at no pressure. r²SCAN relaxed the cells to zero pressure, though a cube keeps a shear stress of about 1 GPa, and aged them: it put a vacancy (neutral, and +2) or a proton at each O, or a hydride beside each metal atom, relaxed, undid that and relaxed again, and kept any form that was over 0.04 eV lower with no O–O or metal–metal bond. A wider search can still find lower ones. A sputtered or ALD film isn't made so, and its structure may differ.", "known_errors": "An initial-state shift can have the wrong sign beside a defect: in our first 450 or so defects, r²SCAN's hole added 0.4 to 1.0 eV at a hydroxyl, and took 0.3 to 1.0 eV from a metal with trapped electrons, 0.2 ± 0.1 from a hydride's metal and 0.1 ± 0.2 from an O beside a vacancy. Beside a charged defect that was alone, with no free carriers, the shifts would be roughly 0.2 eV higher for each positive charge and lower for each negative one, which can be 100% of them, and that isn't added. The few drawn atoms leave the zero of the shifts with a hole unsure by about 0.04 eV, or 8% of a shift of 0.5 eV. In five defects' cells, a cutoff of 600 eV or four k-points moved r²SCAN's shifts by at most 0.01 eV, or 2% of their mean size. Between gases, such shifts were within about 5% of those of PySCF with all electrons, though each metal had only two or three gases. No larger cell was tried, and no second code has repeated a film.", "lab_check": "Against hydroxyls' measured O 1s shifts in eight crystalline hydroxides and oxyhydroxides, r²SCAN's were 14% (0.16 eV) off on average, mostly too small, which passes our bar of 25%. LAK's and HSE06's were 12% off. In amorphous InGaZnO₄, ZnGa₂O₄ and ZnAl₂O₄, seven separations of O 1s from a metal's line, less the same in that metal's own oxide, were 92% (0.23 eV) off in r²SCAN, which misses that bar, though the sources themselves scatter by 0.1 to 0.3 eV. The shifts of metal–metal bonds in GaSe and InSe had the right sign and were 33% too small, but are too few for a test. No shift at a vacancy or a hydride was checked.", "series": "XPS shifts: single H atoms in oxygen vacancies in amorphous In–Ga oxide (In:Ga = 1:2)", "cell": {"name": "cell 3, site 121", "atoms_with_no_defect": "In24 Ga48 O108", "side_Å": 12.97, "film's_density_g/cm³": 5.82}, "charge": "−1", "hydrogen_is": "H on metal", "metals_about_the_vacant_site_in_the_perfect_film": "InGa2", "atoms_within_4_Å_of_the_defect_or_described_below,_by_their_numbers_in_this_cell,_xyz_in_Å": "the vacant site: 3.45 1.10 0.40; H 179: 0.00 0.00 0.00; In 16: 2.86 2.53 0.42; Ga 33: 5.09 1.23 0.54; Ga 48: 0.65 -0.25 1.53; Ga 50: 0.24 0.57 -1.61; O 114: 2.11 0.89 -1.07; O 157: 4.68 -0.63 0.53; O 112: 1.63 1.33 1.83; O 123: -1.23 -0.23 2.12; O 137: -0.68 -0.94 -2.22; In 18: 3.30 -1.01 -1.01; O 94: 1.96 -1.61 0.54; O 135: -0.90 2.34 0.66; Ga 51: -2.09 -1.47 0.57; O 166: -0.56 -2.57 0.94; O 140: 3.50 3.11 -1.61; O 91: -2.87 0.11 0.00; O 84: -1.26 1.56 -2.18; Ga 25: 2.75 1.02 3.28; O 97: 6.24 1.35 -0.87; Ga 28: -2.42 1.34 1.44; O 149: 3.67 2.71 3.11; O 130: 6.24 1.47 2.00; Ga 34: 0.98 -3.15 -0.06; Ga 44: 2.51 1.91 -2.72; In 2: 3.57 -1.81 2.11; O 122: 4.18 -0.26 3.43; O 170: 1.64 -0.88 3.04; O 164: 1.10 0.83 -3.34; O 159: 1.73 4.30 0.86; Ga 58: 5.64 3.13 2.70; Ga 29: -2.07 0.05 -3.15; O 113: 4.77 4.44 1.65; In 13: -1.91 3.14 -1.02; O 87: -2.71 -2.70 -0.71; O 174: -0.23 -3.62 -1.52; In 21: 5.64 2.16 -2.69", "about_this_form": ["Its H is bonded as at charge +1, and metals nearby trap the two further electrons. Except in Ga-rich films with no In, such forms nearly always lie over their site's form at +1 in HSE06, even with the Fermi level at the conduction edge."], "atoms": [{"line": "O 1s of atom 164", "is": "the most changed O within 4 Å", "neighbours_(and_how_many_O_each_metal_has)": "Ga at 1.84 Å (4 O), Ga at 1.89 Å (5 O), Ga at 1.95 Å (4 O)", "from_the_defect_Å": 3.61, "in_the_perfect_film": "Ga at 1.82 Å (4 O), Ga at 1.91 Å (4 O), Ga at 2.02 Å (5 O)", "moved_from_there_Å": 0.9, "initial-state_shift_in_r²SCAN_eV": -0.37, "of_which_the_change_from_the_perfect_film_eV": -1.13, "shift_with_the_hole_eV": {"r²SCAN": -0.17, "LAK": -0.17, "HSE06": -0.17}}, {"line": "Ga 2p of atom 48", "is": "the nearest metal to an H on metal", "neighbours": "O at 1.89, 1.92, 1.97 and 2.13 Å; H at 1.68 Å; nearest metal Ga at 3.02 Å", "from_the_defect_Å": 1.68, "in_the_perfect_film": "O at 1.82, 1.86, 1.88 and 1.89 Å; nearest metal Ga at 3.06 Å", "moved_from_there_Å": 0.77, "initial-state_shift_in_r²SCAN_eV": 0.27, "of_which_the_change_from_the_perfect_film_eV": 0.23, "shift_with_the_hole_eV": {"r²SCAN": 0.06, "LAK": 0.08, "HSE06": 0.07}}, {"line": "In 3d of atom 16", "is": "a metal with a share of the trapped electrons", "neighbours": "O at 2.15, 2.21, 2.22 and 2.33 Å; nearest metal Ga at 2.58 Å", "from_the_defect_Å": 1.54, "in_the_perfect_film": "O at 2.07, 2.09, 2.14, 2.22, 2.26 and 2.50 Å; nearest metal In at 3.15 Å", "moved_from_there_Å": 0.58, "s_electrons_gained_in_r²SCAN": 0.13, "initial-state_shift_in_r²SCAN_eV": 0.13, "of_which_the_change_from_the_perfect_film_eV": -0.06, "shift_with_the_hole_eV": {"r²SCAN": -0.32, "LAK": -0.36, "HSE06": -0.37}}, {"line": "Ga 2p of atom 33", "is": "a metal with a share of the trapped electrons", "neighbours": "O at 1.82, 1.88 and 1.90 Å; nearest metal In at 2.58 Å", "from_the_defect_Å": 1.65, "in_the_perfect_film": "O at 1.78, 1.84, 1.84 and 1.84 Å; nearest metal In at 3.07 Å", "moved_from_there_Å": 0.55, "s_electrons_gained_in_r²SCAN": 0.11, "initial-state_shift_in_r²SCAN_eV": -0.39, "of_which_the_change_from_the_perfect_film_eV": -0.34, "shift_with_the_hole_eV": {"r²SCAN": -0.85, "LAK": -0.96, "HSE06": -0.89}}], "other_atoms_within_4_Å": {"columns": "the atom (and its neighbours), its distance from the defect in Å, its initial-state shift in r²SCAN, and the change in that from the perfect film, in eV", "rows": ["Ga 50 (4 O and 1 H, was 5 O) 1.72 0.06 0.41", "O 114 (In2Ga2, was InGa2) 2.00 0.23 0.46", "O 157 (In2Ga2) 2.13 0.35 -0.01", "O 112 (InGa2) 2.32 -0.20 -0.14", "O 123 (Ga4) 2.47 0.12 -0.41", "O 137 (Ga3) 2.51 -0.38 0.23", "In 18 (5 O) 2.55 0.75 0.46", "O 94 (In2Ga2, was In2Ga) 2.59 0.49 0.91", "O 135 (InGa2) 2.59 -0.53 -0.04", "Ga 51 (5 O) 2.62 -0.04 -0.06", "O 166 (InGa2, was InGa3) 2.80 -0.04 0.05", "O 140 (In3Ga, was In2Ga) 2.84 -0.29 -0.24", "O 91 (InGa2) 2.87 -0.52 0.04", "O 84 (InGa2) 2.96 -0.42 0.20", "Ga 25 (5 O, was 4 O) 2.97 -0.03 -0.37", "O 97 (In2Ga) 3.08 -0.56 -0.39", "Ga 28 (6 O) 3.11 -0.33 -0.16", "O 149 (InGa3) 3.15 -0.30 -0.43", "O 130 (Ga3) 3.24 0.31 -0.45", "Ga 34 (5 O) 3.30 0.00 0.16", "Ga 44 (5 O, was 4 O) 3.36 -0.16 -0.30", "In 2 (6 O, was 5 O) 3.38 0.38 0.27", "O 122 (InGa2) 3.40 0.20 -0.38", "O 170 (In2Ga2, was InGa2) 3.57 0.10 -0.52", "O 159 (In2Ga) 3.66 -0.03 -0.07", "Ga 58 (5 O) 3.76 -0.03 -0.29", "Ga 29 (5 O) 3.77 -0.21 0.23", "O 113 (InGa2) 3.80 -0.27 -0.44", "In 13 (5 O) 3.81 0.05 -0.01", "O 87 (Ga3) 3.89 0.12 0.15", "O 174 (InGa3) 3.93 0.65 0.35", "In 21 (6 O) 3.94 -0.13 -0.06"]}, "initial-state_shifts_in_r²SCAN_of_the_cell's_107_O": {"mean_change_from_the_perfect_film_of_the_21_within_4_Å_eV": -0.11, "greatest_eV": {"here": 0.85, "at_the_same_sites_in_the_perfect_film": 1.06}, "number_over_+0.8_eV": {"here": 1, "at_the_same_sites_in_the_perfect_film": 1}}, "rough_addition_to_the_shifts_beside_the_defect_if_it_were_alone,_with_no_background_or_free_carriers,_as_a_point_charge_in_the_film's_calculated_static_permittivity_eV": -0.2, "mean_seconds_for_one_hole_on_16_vCPUs,_with_the_last_two_starting_from_r²SCAN's_orbitals": {"the start in PBEsol": 288, "r²SCAN": 453, "LAK": 569, "HSE06": 2832}, "run_times": ["r²SCAN ground state, with core levels and field gradients, in VASP, 2 runs (180 atoms): 488 to 1,068 s each on 16 vCPUs (Intel Xeon).", "single points with a core hole in r²SCAN, then LAK, then HSE06, in VASP, 4 runs (180 atoms): 3,829 to 4,503 s each on 16 vCPUs (AMD EPYC, Intel Xeon).", "LAK ground state, with core levels and field gradients, in VASP (180 atoms): 1,168 s on 16 vCPUs (AMD EPYC).", "HSE06 ground state, with core levels and field gradients, in VASP (180 atoms): 3,538 s on 16 vCPUs (AMD EPYC)."]}